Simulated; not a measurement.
{"material": "AlAs₀.₄₃₇₅Sb₀.₅₆₂₅/Zn₀.₆₂₅Cd₀.₁₂₅Mg₀.₂₅S₀.₃₁₂₅Te₀.₆₈₇₅ on InAs(110)", "family": "junctions between semiconductors of different families", "design": {"substrate": "InAs", "face": "110", "first": "AlAs0.4375Sb0.5625", "second": "Zn0.625Cd0.125Mg0.25S0.3125Te0.6875"}, "junction": "AlAs₀.₄₃₇₅Sb₀.₅₆₂₅/Zn₀.₆₂₅Cd₀.₁₂₅Mg₀.₂₅S₀.₃₁₂₅Te₀.₆₈₇₅ on InAs(110)", "substrate": "InAs", "face": "110", "method": "VASP. Each layer is strained to the substrate's lattice and relaxed in r²SCAN+rVV10. Its band edges are HSE06's, plus the shift that spin–orbit coupling gives the valence edge in r²SCAN. A superlattice of the two, relaxed in r²SCAN, lines them up. An alloy's conduction edge is the centre of its lowest unfolded valley. Its valence edge comes from the centre of its cell's three top levels, split again by the standard three-band formula, with its parents' calculated splitting under this strain and the cell's own strength of spin–orbit coupling.", "check_against_measurements": {"summary": "Against 14 measured junctions between families, the barrier for holes missed by 0.38 eV on average and by up to 0.75. Ten have germanium or its tin alloy as one side, six of them from one laboratory, and all ten steps came out too large in size. Only two join a III–V to a II–VI, and both came out about 0.2 eV too small. The other two, with silicon and copper chloride, came out 0.6 eV too small, and silicon-rich layers were left out of these rules after that was seen. Ten were measured on (001), where the offset depends on the interface's make-up, and all were calculated on (110). Barriers for electrons missed by 0.34 on average, their changes were no better than predicting none, and the gaps weren't scored.", "properties": {"barrier for holes": {"bar": "missed, with values 0.38 eV off on average against a bar of 0.34, though its error in a change is 0.17 where predicting no change has 0.49", "least_change_taken_as_resolved": "0.65 eV"}}, "failed": {"barrier for electrons": "an error in a change of 0.34 eV, against a bar of 0.17 and 0.33 for predicting no change"}}, "limits": "The atoms are at rest and the interfaces abrupt. Each layer is taken as coherent and uniform, whether or not it could be grown so. This method's gaps are mostly too small, by up to about 0.3 eV in cubic III–V compounds, 0.5 in cubic II–VI ones and 0.9 in ZnO, so it can close a narrow gap that is really open. Real interfaces between families mix and dope each other, which is left out. Against the centre of the top levels in cells of 256 atoms, in r²SCAN without spin–orbit coupling, an alloy's valence edge was mostly within 0.04 eV, but up to 0.12 too low in alloys of very unlike anions, whose highest, partly localised level lay up to 0.18 above it. The small cell also mixes the valleys, so the conduction edge can lie 0.3 eV above the cell's lowest level, and is then uncertain by about 0.1.", "definition": "A barrier is the step in energy that a carrier meets in passing from the first layer into the second, as the mean of the superlattice's two interfaces. For electrons it is the second layer's conduction edge less the first's, and for holes the first layer's valence edge less the second's.", "barriers_eV": {"HSE06": {"electrons": -0.424, "holes": 0.766}, "HSE06 with spin–orbit coupling": {"electrons": -0.424, "holes": 0.684}}, "alignment_as_calculated": "of type II, with electrons in the second layer and holes in the first, whose edges lie 1.02 eV apart, though its smaller barrier is near enough to zero for the method's error to change the type", "first_layer": {"material": "AlAs0.4375Sb0.5625", "cell": "one special quasirandom structure of 32 atoms", "unstrained_a_by_Vegards_law_A": 5.946, "mean_strain_in_plane_percent": 2.35, "strain_along_growth_axis_percent": -1.26, "mean_tensile_stress_in_plane_GPa": 3.1, "mean_bond_lengths_A": {"Al–As": 2.519, "Al–Sb": 2.676}, "band_gap_eV": {"HSE06": 1.538, "HSE06 with spin–orbit coupling": 1.442}, "HSE06_valleys_above_conduction_edge_eV": {"X": [0.06, 0.05, 0.0], "Δ": [0.11, 0.11, 0.08], "Γ": [0.11], "L": [0.13, 0.12, 0.41, 0.43]}, "splitting_of_top_two_valence_bands_from_its_parents_under_this_strain_eV": 0.21, "small_cells_own_highest_level_above_the_valence_edge_eV": 0.027, "structure_before_relaxing": {"cell_A": [[8.607, 0.0, 0.0], [0.0, 12.172, 0.0], [0.0, 0.0, 8.292]], "symbols": ["Al", "As", "Al", "As", "Al", "Sb", "Al", "Sb", "Al", "As", "Al", "As", "Al", "Sb", "Al", "As", "Al", "Sb", "Al", "Sb", "Al", "Sb", "Al", "Sb", "Al", "As", "Al", "As", "Al", "Sb", "Al", "Sb"], "positions_A": [[0.0, 0.0, 1.037], [0.0, 1.522, 3.11], [2.152, 3.043, 3.11], [2.152, 4.564, 1.037], [0.0, 0.0, 5.183], [0.0, 1.522, 7.256], [2.152, 3.043, 7.256], [2.152, 4.564, 5.183], [0.0, 6.086, 1.037], [0.0, 7.608, 3.11], [2.152, 9.129, 3.11], [2.152, 10.65, 1.037], [0.0, 6.086, 5.183], [0.0, 7.608, 7.256], [2.152, 9.129, 7.256], [2.152, 10.65, 5.183], [4.303, 0.0, 1.037], [4.303, 1.522, 3.11], [6.455, 3.043, 3.11], [6.455, 4.564, 1.037], [4.303, 0.0, 5.183], [4.303, 1.522, 7.256], [6.455, 3.043, 7.256], [6.455, 4.564, 5.183], [4.303, 6.086, 1.037], [4.303, 7.608, 3.11], [6.455, 9.129, 3.11], [6.455, 10.65, 1.037], [4.303, 6.086, 5.183], [4.303, 7.608, 7.256], [6.455, 9.129, 7.256], [6.455, 10.65, 5.183]]}, "structure_after_relaxing": {"cell_A": [[8.607, 0.0, 0.0], [0.0, 12.172, 0.0], [0.0, 0.0, 8.303]], "symbols": ["Al", "As", "Al", "As", "Al", "Sb", "Al", "Sb", "Al", "As", "Al", "As", "Al", "Sb", "Al", "As", "Al", "Sb", "Al", "Sb", "Al", "Sb", "Al", "Sb", "Al", "As", "Al", "As", "Al", "Sb", "Al", "Sb"], "positions_A": [[0.011, -0.12, 1.143], [0.048, 1.466, 3.073], [2.055, 3.004, 3.008], [2.131, 4.609, 1.107], [0.119, -0.02, 5.073], [0.039, 1.482, 7.293], [2.147, 3.143, 7.395], [2.135, 4.608, 5.147], [0.112, 6.1, 1.143], [0.032, 7.683, 3.068], [2.148, 9.119, 3.097], [2.136, 10.633, 1.086], [0.004, 6.214, 5.073], [0.034, 7.672, 7.297], [2.133, 9.303, 7.266], [2.126, 10.626, 5.13], [4.301, -0.21, 1.069], [4.274, 1.489, 3.083], [6.572, 2.884, 3.106], [6.469, 4.605, 1.089], [4.175, -0.111, 5.17], [4.261, 1.477, 7.305], [6.455, 3.021, 7.264], [6.473, 4.606, 5.129], [4.186, 6.081, 1.157], [4.269, 7.683, 3.069], [6.456, 9.021, 3.011], [6.475, 10.635, 1.107], [4.3, 6.19, 5.058], [4.267, 7.674, 7.295], [6.47, 9.2, 7.394], [6.47, 10.641, 5.15]]}}, "second_layer": {"material": "Zn0.625Cd0.125Mg0.25S0.3125Te0.6875", "cell": "one special quasirandom structure of 32 atoms", "unstrained_a_by_Vegards_law_A": 6.005, "mean_strain_in_plane_percent": 1.35, "strain_along_growth_axis_percent": -0.84, "mean_tensile_stress_in_plane_GPa": 1.5, "mean_bond_lengths_A": {"Cd–S": 2.574, "Cd–Te": 2.801, "Mg–S": 2.491, "Mg–Te": 2.777, "Zn–S": 2.43, "Zn–Te": 2.646}, "band_gap_eV": {"HSE06": 1.88, "HSE06 with spin–orbit coupling": 1.702}, "HSE06_valleys_above_conduction_edge_eV": {"Γ": [0.0], "L": [1.03, 0.94, 1.19, 1.27], "X": [1.25, 1.25, 1.18], "Δ": [1.34, 1.35, 1.28]}, "splitting_of_top_two_valence_bands_from_its_parents_under_this_strain_eV": 0.096, "small_cells_own_highest_level_above_the_valence_edge_eV": 0.065, "structure_before_relaxing": {"cell_A": [[8.607, 0.0, 0.0], [0.0, 12.172, 0.0], [0.0, 0.0, 8.424]], "symbols": ["Zn", "S", "Zn", "S", "Zn", "Te", "Mg", "Te", "Zn", "Te", "Zn", "Te", "Zn", "Te", "Mg", "S", "Mg", "S", "Zn", "Te", "Zn", "S", "Cd", "Te", "Cd", "Te", "Zn", "Te", "Zn", "Te", "Mg", "Te"], "positions_A": [[0.0, 0.0, 1.053], [0.0, 1.522, 3.159], [2.152, 3.043, 3.159], [2.152, 4.564, 1.053], [0.0, 0.0, 5.265], [0.0, 1.522, 7.371], [2.152, 3.043, 7.371], [2.152, 4.564, 5.265], [0.0, 6.086, 1.053], [0.0, 7.608, 3.159], [2.152, 9.129, 3.159], [2.152, 10.65, 1.053], [0.0, 6.086, 5.265], [0.0, 7.608, 7.371], [2.152, 9.129, 7.371], [2.152, 10.65, 5.265], [4.303, 0.0, 1.053], [4.303, 1.522, 3.159], [6.455, 3.043, 3.159], [6.455, 4.564, 1.053], [4.303, 0.0, 5.265], [4.303, 1.522, 7.371], [6.455, 3.043, 7.371], [6.455, 4.564, 5.265], [4.303, 6.086, 1.053], [4.303, 7.608, 3.159], [6.455, 9.129, 3.159], [6.455, 10.65, 1.053], [4.303, 6.086, 5.265], [4.303, 7.608, 7.371], [6.455, 9.129, 7.371], [6.455, 10.65, 5.265]]}, "structure_after_relaxing": {"cell_A": [[8.607, 0.0, 0.0], [0.0, 12.172, 0.0], [0.0, 0.0, 8.421]], "symbols": ["Zn", "S", "Zn", "S", "Zn", "Te", "Mg", "Te", "Zn", "Te", "Zn", "Te", "Zn", "Te", "Mg", "S", "Mg", "S", "Zn", "Te", "Zn", "S", "Cd", "Te", "Cd", "Te", "Zn", "Te", "Zn", "Te", "Mg", "Te"], "positions_A": [[0.026, 0.137, 1.28], [0.044, 1.54, 3.184], [2.108, 2.879, 3.089], [2.063, 4.341, 1.182], [0.169, 0.047, 5.044], [0.095, 1.372, 7.345], [2.293, 3.02, 7.512], [2.168, 4.494, 5.168], [0.199, 5.85, 1.155], [0.059, 7.638, 3.174], [2.148, 9.319, 3.323], [2.133, 10.769, 1.143], [0.021, 6.008, 5.238], [0.095, 7.442, 7.426], [2.123, 9.381, 7.135], [2.159, 10.875, 5.13], [4.284, 0.331, 1.096], [4.237, 1.613, 3.234], [6.457, 2.75, 3.211], [6.53, 4.391, 1.162], [4.116, 0.16, 5.162], [4.156, 1.409, 7.265], [6.31, 2.791, 7.292], [6.437, 4.534, 5.14], [4.128, 5.901, 1.153], [4.27, 7.764, 3.232], [6.487, 9.179, 3.151], [6.487, 10.813, 1.113], [4.285, 6.052, 5.188], [4.245, 7.577, 7.31], [6.515, 9.148, 7.331], [6.438, 10.882, 5.163]]}}, "superlattice_before_relaxing": {"cell_A": [[8.607, 0.0, 0.0], [0.0, 12.172, 0.0], [0.0, 0.0, 33.448]], "symbols": ["Al", "As", "Al", "As", "Al", "Sb", "Al", "Sb", "Al", "As", "Al", "As", "Al", "Sb", "Al", "As", "Al", "Sb", "Al", "Sb", "Al", "Sb", "Al", "Sb", "Al", "As", "Al", "As", "Al", "Sb", "Al", "Sb", "Al", "As", "Al", "As", "Al", "Sb", "Al", "Sb", "Al", "As", "Al", "As", "Al", "Sb", "Al", "As", "Al", "Sb", "Al", "Sb", "Al", "Sb", "Al", "Sb", "Al", "As", "Al", "As", "Al", "Sb", "Al", "Sb", "Zn", "S", "Zn", "S", "Zn", "Te", "Mg", "Te", "Zn", "Te", "Zn", "Te", "Zn", "Te", "Mg", "S", "Mg", "S", "Zn", "Te", "Zn", "S", "Cd", "Te", "Cd", "Te", "Zn", "Te", "Zn", "Te", "Mg", "Te", "Zn", "S", "Zn", "S", "Zn", "Te", "Mg", "Te", "Zn", "Te", "Zn", "Te", "Zn", "Te", "Mg", "S", "Mg", "S", "Zn", "Te", "Zn", "S", "Cd", "Te", "Cd", "Te", "Zn", "Te", "Zn", "Te", "Mg", "Te"], "positions_A": [[0.011, 12.052, 1.143], [0.048, 1.466, 3.073], [2.055, 3.004, 3.008], [2.131, 4.609, 1.107], [0.119, 12.152, 5.073], [0.039, 1.482, 7.293], [2.147, 3.143, 7.395], [2.135, 4.608, 5.147], [0.112, 6.1, 1.143], [0.032, 7.683, 3.068], [2.148, 9.119, 3.097], [2.136, 10.633, 1.086], [0.004, 6.214, 5.073], [0.034, 7.672, 7.297], [2.133, 9.303, 7.266], [2.126, 10.626, 5.13], [4.301, 11.962, 1.069], [4.274, 1.489, 3.083], [6.572, 2.884, 3.106], [6.469, 4.605, 1.089], [4.175, 12.061, 5.17], [4.261, 1.477, 7.305], [6.455, 3.021, 7.264], [6.473, 4.606, 5.129], [4.186, 6.081, 1.157], [4.269, 7.683, 3.069], [6.456, 9.021, 3.011], [6.475, 10.635, 1.107], [4.3, 6.19, 5.058], [4.267, 7.674, 7.295], [6.47, 9.2, 7.394], [6.47, 10.641, 5.15], [0.011, 12.052, 9.446], [0.048, 1.466, 11.376], [2.055, 3.004, 11.312], [2.131, 4.609, 9.41], [0.119, 12.152, 13.376], [0.039, 1.482, 15.596], [2.147, 3.143, 15.698], [2.135, 4.608, 13.45], [0.112, 6.1, 9.446], [0.032, 7.683, 11.372], [2.148, 9.119, 11.4], [2.136, 10.633, 9.389], [0.004, 6.214, 13.376], [0.034, 7.672, 15.6], [2.133, 9.303, 15.57], [2.126, 10.626, 13.434], [4.301, 11.962, 9.372], [4.274, 1.489, 11.386], [6.572, 2.884, 11.409], [6.469, 4.605, 9.392], [4.175, 12.061, 13.474], [4.261, 1.477, 15.608], [6.455, 3.021, 15.567], [6.473, 4.606, 13.433], [4.186, 6.081, 9.461], [4.269, 7.683, 11.372], [6.456, 9.021, 11.315], [6.475, 10.635, 9.41], [4.3, 6.19, 13.361], [4.267, 7.674, 15.599], [6.47, 9.2, 15.698], [6.47, 10.641, 13.453], [0.026, 0.137, 17.887], [0.044, 1.54, 19.79], [2.108, 2.879, 19.695], [2.063, 4.341, 17.789], [0.169, 0.047, 21.651], [0.095, 1.372, 23.952], [2.293, 3.02, 24.119], [2.168, 4.494, 21.774], [0.199, 5.85, 17.762], [0.059, 7.638, 19.781], [2.148, 9.319, 19.93], [2.133, 10.769, 17.75], [0.021, 6.008, 21.845], [0.095, 7.442, 24.032], [2.123, 9.381, 23.742], [2.159, 10.875, 21.737], [4.284, 0.331, 17.703], [4.237, 1.613, 19.841], [6.457, 2.75, 19.818], [6.53, 4.391, 17.769], [4.116, 0.16, 21.768], [4.156, 1.409, 23.872], [6.31, 2.791, 23.899], [6.437, 4.534, 21.747], [4.128, 5.901, 17.759], [4.27, 7.764, 19.839], [6.487, 9.179, 19.757], [6.487, 10.813, 17.72], [4.285, 6.052, 21.794], [4.245, 7.577, 23.916], [6.515, 9.148, 23.938], [6.438, 10.882, 21.77], [0.026, 0.137, 26.307], [0.044, 1.54, 28.211], [2.108, 2.879, 28.116], [2.063, 4.341, 26.21], [0.169, 0.047, 30.072], [0.095, 1.372, 32.372], [2.293, 3.02, 32.539], [2.168, 4.494, 30.195], [0.199, 5.85, 26.182], [0.059, 7.638, 28.201], [2.148, 9.319, 28.35], [2.133, 10.769, 26.171], [0.021, 6.008, 30.265], [0.095, 7.442, 32.453], [2.123, 9.381, 32.162], [2.159, 10.875, 30.157], [4.284, 0.331, 26.124], [4.237, 1.613, 28.262], [6.457, 2.75, 28.238], [6.53, 4.391, 26.189], [4.116, 0.16, 30.189], [4.156, 1.409, 32.293], [6.31, 2.791, 32.319], [6.437, 4.534, 30.167], [4.128, 5.901, 26.18], [4.27, 7.764, 28.26], [6.487, 9.179, 28.178], [6.487, 10.813, 26.141], [4.285, 6.052, 30.215], [4.245, 7.577, 32.337], [6.515, 9.148, 32.359], [6.438, 10.882, 30.19]]}, "superlattice_after_relaxing": {"cell_A": [[8.607, 0.0, 0.0], [0.0, 12.172, 0.0], [0.0, 0.0, 33.448]], "symbols": ["Al", "As", "Al", "As", "Al", "Sb", "Al", "Sb", "Al", "As", "Al", "As", "Al", "Sb", "Al", "As", "Al", "Sb", "Al", "Sb", "Al", "Sb", "Al", "Sb", "Al", "As", "Al", "As", "Al", "Sb", "Al", "Sb", "Al", "As", "Al", "As", "Al", "Sb", "Al", "Sb", "Al", "As", "Al", "As", "Al", "Sb", "Al", "As", "Al", "Sb", "Al", "Sb", "Al", "Sb", "Al", "Sb", "Al", "As", "Al", "As", "Al", "Sb", "Al", "Sb", "Zn", "S", "Zn", "S", "Zn", "Te", "Mg", "Te", "Zn", "Te", "Zn", "Te", "Zn", "Te", "Mg", "S", "Mg", "S", "Zn", "Te", "Zn", "S", "Cd", "Te", "Cd", "Te", "Zn", "Te", "Zn", "Te", "Mg", "Te", "Zn", "S", "Zn", "S", "Zn", "Te", "Mg", "Te", "Zn", "Te", "Zn", "Te", "Zn", "Te", "Mg", "S", "Mg", "S", "Zn", "Te", "Zn", "S", "Cd", "Te", "Cd", "Te", "Zn", "Te", "Zn", "Te", "Mg", "Te"], "positions_A": [[0.015, 12.039, 1.189], [0.05, 1.56, 3.036], [2.051, 3.113, 3.015], [2.145, 4.662, 1.096], [0.118, 12.244, 5.044], [0.039, 1.573, 7.269], [2.146, 3.23, 7.394], [2.132, 4.701, 5.156], [0.128, 6.114, 1.164], [0.026, 7.783, 3.018], [2.156, 9.222, 3.082], [2.148, 10.705, 1.087], [0.002, 6.31, 5.036], [0.033, 7.761, 7.267], [2.135, 9.392, 7.246], [2.124, 10.718, 5.116], [4.281, 12.052, 0.926], [4.272, 1.591, 2.957], [6.573, 2.976, 3.118], [6.449, 4.684, 1.118], [4.173, 12.153, 5.077], [4.259, 1.563, 7.241], [6.454, 3.108, 7.264], [6.475, 4.694, 5.14], [4.164, 6.104, 1.259], [4.268, 7.787, 3.07], [6.442, 9.142, 2.99], [6.452, 10.744, 1.101], [4.301, 6.275, 5.044], [4.269, 7.762, 7.268], [6.469, 9.29, 7.376], [6.471, 10.733, 5.139], [0.011, 12.146, 9.42], [0.048, 1.545, 11.366], [2.06, 3.078, 11.329], [2.132, 4.686, 9.418], [0.12, 12.233, 13.371], [0.032, 1.575, 15.567], [2.118, 3.206, 15.677], [2.133, 4.712, 13.452], [0.111, 6.183, 9.419], [0.031, 7.787, 11.331], [2.151, 9.214, 11.353], [2.136, 10.733, 9.357], [0.013, 6.312, 13.324], [0.054, 7.614, 15.63], [2.114, 9.277, 15.437], [2.123, 10.711, 13.4], [4.301, 12.061, 9.333], [4.277, 1.549, 11.39], [6.57, 2.961, 11.416], [6.466, 4.682, 9.396], [4.173, 12.158, 13.527], [4.248, 1.628, 15.636], [6.456, 3.068, 15.472], [6.477, 4.726, 13.41], [4.184, 6.162, 9.42], [4.267, 7.781, 11.304], [6.451, 9.123, 11.277], [6.475, 10.733, 9.381], [4.294, 6.28, 13.27], [4.272, 7.736, 15.484], [6.507, 9.157, 15.574], [6.475, 10.723, 13.431], [0.015, 0.195, 17.776], [0.04, 1.46, 19.792], [2.093, 2.813, 19.672], [2.036, 4.328, 17.733], [0.151, -0.027, 21.661], [0.092, 1.287, 23.97], [2.296, 2.928, 24.131], [2.162, 4.405, 21.772], [0.191, 5.933, 17.659], [0.074, 7.558, 19.819], [2.145, 9.239, 19.942], [2.092, 10.696, 17.732], [0.022, 5.929, 21.863], [0.084, 7.359, 24.05], [2.109, 9.281, 23.738], [2.154, 10.8, 21.748], [4.31, 0.164, 17.967], [4.238, 1.556, 19.968], [6.469, 2.687, 19.797], [6.547, 4.394, 17.759], [4.113, 0.09, 21.858], [4.163, 1.326, 23.944], [6.313, 2.725, 23.907], [6.437, 4.457, 21.738], [4.123, 5.938, 17.578], [4.259, 7.664, 19.827], [6.496, 9.049, 19.795], [6.533, 10.686, 17.746], [4.278, 5.97, 21.796], [4.231, 7.484, 23.934], [6.5, 9.044, 23.961], [6.43, 10.788, 21.786], [0.027, 0.027, 26.311], [0.049, 1.45, 28.207], [2.115, 2.809, 28.114], [2.07, 4.26, 26.21], [0.166, -0.035, 30.059], [0.083, 1.292, 32.389], [2.378, 2.88, 32.621], [2.175, 4.35, 30.25], [0.198, 5.764, 26.194], [0.072, 7.519, 28.228], [2.15, 9.226, 28.385], [2.132, 10.65, 26.182], [0.014, 5.87, 30.282], [0.064, 7.515, 32.347], [2.135, 9.41, 32.27], [2.165, 10.796, 30.179], [4.285, 0.202, 26.164], [4.239, 1.515, 28.275], [6.457, 2.65, 28.247], [6.527, 4.312, 26.209], [4.152, 0.033, 30.172], [4.215, 1.16, 32.372], [6.285, 2.803, 32.554], [6.436, 4.378, 30.222], [4.13, 5.839, 26.225], [4.271, 7.65, 28.356], [6.498, 9.055, 28.214], [6.487, 10.692, 26.17], [4.295, 5.92, 30.319], [4.237, 7.517, 32.433], [6.468, 9.192, 32.501], [6.456, 10.773, 30.209]]}, "run_times": ["r²SCAN+rVV10 relaxation of a strained layer in VASP, 2 runs (32 atoms): 511 to 4,583 s each on 16 vCPUs (AMD EPYC).", "r²SCAN and HSE06 levels of a strained layer in VASP, 2 runs (32 atoms): 853 to 1,757 s each on 16 vCPUs (AMD EPYC).", "r²SCAN levels of a strained layer, without and with spin–orbit coupling, in VASP, 2 runs (32 atoms): 519 to 673 s each on 16 vCPUs (AMD EPYC).", "r²SCAN relaxation of the superlattice in VASP (128 atoms): 2,834 s on 60 vCPUs (Intel Xeon)."]}